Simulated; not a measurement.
{"formula": "LaPO", "space_group": "Cmcm", "property": "optical response and colour of a metal", "method": {"name": "r²SCAN", "program": "dft", "known_error": "In our tests on 21 metals, its reflectance near 633 nm missed the measured one by 4 percentage points in the median, but by 19 to 28 in copper, TiN and AuAl₂, and in an earlier test by 38 in VN."}, "notes": ["The spectrum is that of independent particles, without local fields or spin–orbit coupling. The free electrons' damping isn't calculated, but taken as 0.1 eV. The transitions between bands are smeared by 0.1 eV, and their lifetimes, which would smooth peaks and dips, are left out.", "A reflectance is a flat surface's at normal incidence, and the colour is that of its mirror reflection in daylight. They and ε are means over polarisations. The film is free-standing and has that mean ε, and the sunlight is AM1.5G. The sphere is far smaller than the wavelength, and a value for a range is a mean over photon energy. The dip is the lowest clear local minimum from 390 to 750 nm, and its place is only rough.", "r²SCAN misplaces the f levels of La, so the transitions from or to them are unreliable.", "The lowest plasmon is taken as the first energy at which ε₁ rises through zero with an ε₂ under 2, or under 5 if that zero is sharp. The strongest peak of energy loss can lie far higher."], "values": {"unscreened_plasma_energy_of_free_electrons_eV": 3.36, "least_unscreened_plasma_energy_over_polarisations_eV": 0.29, "polarisation_of_plasmon_and_onset": "along c", "lowest_plasmon_eV": 2.21, "interband_onset_eV": null, "width_of_clear_window_above_plasmon_eV": 0.24, "reflectance_percent": {"450 nm": 27, "550 nm": 15, "633 nm": 38, "650 nm": 39}, "permittivity_at_633_nm": {"ε1": 2.9, "ε2": 0.76}, "dip_in_reflectance": {"wavelength_nm": 540, "reflectance_percent": 14}, "interband_ε2": {"0.5 eV": 46, "0.75 eV": 15, "1 eV": 4.6, "1.25 eV": 2.1, "1.5 eV": 1.2, "2 eV": 0.62, "3 eV": 4.0, "5 eV": 5.2}, "colour_CIELAB": {"L*": 55, "a*": 25, "b*": -5, "C*": 26}, "sunlight_absorbed_by_an_opaque_piece_percent": 63, "daylight_through_a_10_nm_film_percent": 88, "width_of_hyperbolic_range_eV": 1.51, "absorption_of_a_small_sphere_in_water_um2_per_um3": {"400 to 700 nm": 11, "700 to 1350 nm": 2.7}, "mean_interband_ε2_from_800_to_2500_nm": 11}, "structure": {"cell": {"a": 4.144, "b": 13.804, "c": 3.988}, "sites": [["La", "4c", 0, 0.1609, 0.25], ["P", "4c", 0, 0.4612, 0.25], ["O", "4c", 0, 0.7452, 0.25]], "relaxed_in": "r²SCAN", "starting_structure": "a calculated one from the Alexandria database"}, "ground_state": {"method": "r²SCAN", "program": "dft", "energy_above_hull_meV_per_atom": 17, "magnetic_order": "none"}, "notes_on_the_results": {"notes": ["The free electrons' plasma energy is 3.36 eV (2.2 along a, 0.3 along b and 5.4 along c). The plasmon is given for light polarised along c, where the crystal conducts best. With the transitions between bands, the lowest plasmon lies at 2.21 eV, where that polarisation's ε₁ rises through zero and ε₂, with the free electrons' part, is 0.95. By axis, the lowest plasmons are: 0.95 eV along a, none under 8 eV along b and 2.21 eV along c.", "Up to 8 eV, the mean ε₂ of the transitions between bands has local peaks of 47 at 0.5 eV, 6.4 at 4.1 eV and 8.2 at 6.1 eV. For light polarised along c, the ε₂ of the transitions between bands is already over 1 at 0.3 eV, the lowest energy that is looked at, so no onset is given. But it falls under 1 higher up. Counting only energies below 5 eV, it stays there longest from 2.07 eV, and that stretch ends at 2.45 eV. It stays under 1 from the plasmon up to 2.45 eV, which is a clear window of 0.24 eV.", "At 633 nm, by axis, ε is 5.2 + 0.44i along a, 7.5 + 0.37i along b and −4.0 + 1.5i along c. Depending on the polarisation, it reflects 15% along a, 22% along b and 76% along c, a contrast of 61 points.", "Between 0.5 and 5 eV, a small sphere of it in water absorbs with its most prominent peak at 1.99 eV, where its cross-section for each volume is 50 μm² per μm³ and ε is −3.5 + 1.4i for the polarisation that absorbs most. The sphere's plasmon needs ε₁ near −3.5 and a small ε₂.", "From 0.63 eV to 2.14 eV the crystal is hyperbolic: ε₁ is negative for one polarisation and positive for another, and in both larger in size than ε₂. The loss matters least at 1.56 eV, where ε is 3.9 + 0.70i along a, 7.1 + 0.48i along b and −13 + 2.9i along c. Its lower end is set by the negative ε₁, and just beyond it ε is −105 + 105i along c. Its upper end is set by the negative ε₁, and just beyond it ε is −1.0 + 1.1i along c."]}, "run_times": {"this_property": ["r²SCAN single point with independent-particle optics (6 atoms, 512 k-points, 58 empty bands, k·p interpolation between the k-points): 21 min on 4 vCPUs (AMD EPYC)."]}}